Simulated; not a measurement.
{"material": "amorphous Si₆₃N₂₂H₁₅ at 2.048 g/cm³", "family": "covalent amorphous films", "design": {"base": "Si", "second": "N", "second_percent": 22, "third": "H", "third_percent": 15, "fourth": null, "fourth_percent": 0, "packing": 83}, "nominal_atomic_percent": {"H": 15.0, "N": 22.0, "Si": 63.0}, "method": "One cell of this glass, which learned potentials quenched from the melt and DFT then relaxed. One cell's values scatter about the glass's. Springs hindered gas molecules from forming while it was hot, and where there is Si they also hinder any O from bonding to C or H. The density is an input. So fast a quench leaves far more dangling bonds than a real film has, and the composition may really crystallise or unmix. VASP then calculated the cells in r²SCAN+rVV10 at one k-point, without spin. A cell counts as relaxed if no force is over 0.15 eV/Å. A learned potential proposes how the ions follow a strain or a field, and directions in which it slides are pinned. That can leave one cell's modulus a fifth too high. The moduli are Voigt's averages, an upper bound. Neighbours are counted within 0.4 Å of the sum of their covalent radii but not across four-membered rings, and their means are over the atoms other than hydrogen. The mean bond length averages each kind of bond's median, and leaves out bonds to hydrogen. The formation energy is from the elements' crystals and molecules, whose runs had their own cutoff and k-meshes, with no correction. The electrons' responses are plain r²SCAN's. The spectrum is of independent electrons on a finer mesh, with the empty bands raised by HSE06's shift. The index is at 633 nm, from ε∞ in a finite field, with that spectrum's dispersion. A defect's absorption can pull a cell's index below √ε∞.", "check_against_measurements": {"summary": "Against measurements on deposited films, at their measured densities, this method's mean error, and its root-mean-square error in a change, were: Young's modulus 15% high and 31% (9 cases, and 4 with no value); index 31% high and 76% (10 cases, and 7 with no value); dielectric constant κ 4% low and 23% (13 cases, and 1 with no value). Over amorphous materials of all sorts, they were 1% high and 2% for 50 bond lengths, and 1% high and 13% for 53 coordination numbers. The index did no better than predicting no change. No formation energy or thermal conductivity was compared.", "properties": {"Young's modulus": {"bar": "missed, with an error in a change of 31%, against a bar of 22% and 143% for predicting no change", "least_change_taken_as_resolved": "37%"}, "dielectric constant κ": {"bar": "missed, with an error in a change of 23%, against a bar of 15% and 40% for predicting no change", "least_change_taken_as_resolved": "27%"}, "mean bond length": {"bar": "missed, with an error in a change of 2.7% among films, against a bar of 2% and 22% for predicting no change", "least_change_taken_as_resolved": "4%"}, "mean coordination number": {"bar": "missed, with an error in a change of 13% (15% among films), against a bar of 10% and 69% for predicting no change", "least_change_taken_as_resolved": "17%"}}, "failed": {"refractive index": "an error in a change of 76%, against a bar of 3.5% and 18% for predicting no change"}}, "atoms_in_the_cell": {"H": 17, "N": 25, "Si": 71}, "density_g_per_cm3": 2.048, "youngs_modulus_gpa": 83.963, "mean_coordination": 3.656, "mean_bond_length_angstrom": 2.119, "formation_energy_ev_per_atom": -0.214, "pressure_gpa": -3.164, "bulk_modulus_gpa": 44.381, "shear_modulus_gpa": 35.437, "failures": [], "structure_from_the_learned_potential": {"cubic_cell_side_angstrom": 12.417, "positions_angstrom": {"H": [[0.846, 1.405, 6.598], [6.377, 1.322, 10.481], [10.241, 7.904, 10.143], [8.973, 9.5, 9.415], [3.038, 12.011, 6.577], [10.981, 6.388, 3.506], [11.503, 9.834, 9.402], [3.374, 8.371, 7.945], [11.836, 5.851, 6.968], [6.42, 7.121, 9.058], [11.914, 3.351, 4.81], [0.936, 10.16, 7.921], [5.646, 10.095, 7.334], [9.963, 5.811, 5.448], [4.936, 4.679, 5.631], [6.495, 10.72, 9.912], [11.951, 7.118, 11.47]], "N": [[10.396, 5.381, 9.813], [11.757, 12.182, 8.227], [6.211, 1.607, 9.501], [9.772, 11.283, 4.647], [9.677, 7.181, 7.663], [4.611, 12.178, 4.569], [3.925, 12.161, 9.458], [12.376, 11.724, 5.456], [6.616, 11.331, 9.113], [8.516, 9.08, 5.731], [9.363, 2.762, 4.755], [7.084, 10.974, 4.056], [5.477, 0.48, 7.107], [7.869, 2.149, 7.155], [7.0, 1.207, 4.697], [8.394, 3.32, 9.677], [8.855, 9.834, 8.465], [10.978, 2.377, 9.544], [10.609, 1.49, 6.889], [4.882, 10.141, 6.662], [8.93, 0.454, 9.047], [10.996, 9.722, 6.81], [9.875, 4.133, 7.418], [4.605, 7.264, 5.954], [7.901, 11.751, 6.669]], "Si": [[10.545, 0.952, 8.559], [2.667, 9.61, 11.944], [3.296, 6.33, 10.033], [1.32, 11.294, 4.436], [11.18, 8.692, 3.641], [1.022, 7.612, 3.968], [11.323, 1.328, 2.358], [11.923, 10.454, 8.135], [9.702, 12.223, 3.188], [0.171, 4.093, 12.015], [2.226, 4.081, 3.096], [8.258, 5.992, 3.538], [3.332, 10.508, 1.727], [2.433, 9.284, 4.838], [0.379, 4.828, 1.814], [9.46, 11.183, 1.041], [7.77, 4.196, 0.397], [6.79, 9.537, 3.101], [10.577, 5.165, 2.727], [6.134, 12.414, 3.794], [4.384, 2.423, 1.127], [8.148, 11.401, 8.342], [5.98, 5.592, 3.343], [5.158, 11.448, 0.324], [11.422, 9.742, 1.47], [4.069, 5.637, 6.402], [6.036, 0.836, 1.539], [2.285, 5.729, 4.75], [10.365, 5.737, 6.858], [1.331, 6.99, 1.689], [5.158, 3.196, 9.888], [5.387, 0.085, 8.808], [8.387, 1.715, 3.756], [7.137, 10.035, 0.749], [1.585, 0.982, 11.497], [3.369, 11.72, 10.947], [10.052, 1.089, 0.391], [9.541, 5.675, 0.716], [9.511, 8.862, 7.157], [8.051, 2.089, 1.381], [7.216, 6.291, 1.322], [11.732, 2.034, 11.121], [0.98, 0.805, 1.388], [12.067, 0.545, 6.649], [8.26, 10.771, 5.316], [7.324, 6.684, 10.16], [10.812, 3.155, 3.818], [3.391, 2.641, 11.428], [9.438, 2.687, 6.479], [8.646, 8.256, 4.138], [4.454, 11.773, 6.251], [3.204, 12.303, 3.602], [4.439, 5.028, 8.597], [2.387, 4.735, 11.497], [7.193, 4.298, 10.559], [9.996, 3.822, 9.153], [6.589, 7.897, 12.111], [11.123, 5.745, 11.377], [7.034, 0.847, 6.38], [0.906, 11.005, 2.139], [4.301, 6.974, 4.203], [4.349, 4.553, 2.045], [4.336, 9.093, 3.292], [11.171, 10.454, 5.235], [9.527, 6.856, 9.372], [0.524, 8.521, 0.099], [4.21, 7.806, 11.699], [3.307, 6.179, 0.719], [7.889, 1.897, 8.872], [2.662, 1.85, 2.579], [3.882, 8.728, 6.587]]}}, "structure_relaxed_by_dft": {"cubic_cell_side_angstrom": 12.417, "positions_angstrom": {"H": [[0.866, 1.376, 6.514], [6.532, 1.245, 10.57], [10.302, 7.915, 10.101], [8.604, 9.336, 9.353], [3.047, 12.031, 6.763], [10.867, 6.406, 3.473], [11.532, 9.8, 9.361], [2.952, 8.93, 8.108], [11.778, 5.87, 6.71], [6.564, 7.207, 8.918], [11.882, 3.437, 4.786], [0.902, 10.126, 7.766], [5.806, 9.895, 6.769], [9.736, 5.783, 5.391], [5.779, 4.089, 4.912], [6.307, 10.398, 9.338], [11.998, 7.077, 11.37]], "N": [[10.511, 5.388, 9.751], [11.774, 12.162, 8.176], [6.322, 1.553, 9.607], [9.687, 11.281, 4.614], [9.683, 7.167, 7.631], [4.517, 12.325, 4.681], [3.982, 12.168, 9.508], [12.298, 11.716, 5.398], [6.698, 11.334, 9.266], [8.447, 9.072, 5.717], [9.351, 2.754, 4.751], [6.926, 10.962, 4.104], [5.522, 0.513, 7.195], [7.911, 2.14, 7.192], [6.996, 1.195, 4.734], [8.472, 3.333, 9.687], [8.811, 9.784, 8.465], [11.034, 2.372, 9.523], [10.63, 1.498, 6.881], [4.834, 10.183, 6.706], [8.978, 0.437, 9.048], [10.903, 9.766, 6.783], [9.896, 4.138, 7.392], [4.232, 7.338, 6.466], [7.899, 11.738, 6.694]], "Si": [[10.583, 0.939, 8.548], [2.739, 9.406, 11.68], [3.668, 6.006, 9.62], [1.309, 11.344, 4.467], [11.16, 8.688, 3.608], [0.99, 7.648, 3.949], [11.323, 1.35, 2.374], [11.907, 10.431, 8.078], [9.697, 12.252, 3.178], [0.333, 4.121, 11.991], [2.219, 4.277, 3.193], [7.983, 6.038, 3.454], [3.29, 10.029, 1.513], [2.427, 9.352, 4.827], [0.352, 4.863, 1.82], [9.488, 11.232, 1.042], [7.77, 4.248, 0.368], [6.742, 9.522, 3.092], [10.47, 5.198, 2.673], [6.055, 0.037, 3.841], [4.432, 2.581, 1.256], [8.173, 11.383, 8.377], [5.808, 5.3, 4.031], [5.024, 11.4, 0.443], [11.535, 9.834, 1.502], [3.375, 5.946, 7.208], [5.96, 0.845, 1.594], [2.098, 5.784, 5.016], [10.301, 5.738, 6.757], [1.42, 6.967, 1.681], [5.224, 3.131, 9.895], [5.465, 0.078, 8.906], [8.356, 1.724, 3.76], [7.088, 10.047, 0.728], [1.647, 1.004, 11.548], [3.362, 11.677, 10.964], [10.034, 1.136, 0.404], [9.605, 5.71, 0.588], [9.458, 8.847, 7.137], [8.003, 2.129, 1.383], [7.424, 6.4, 1.212], [11.762, 2.077, 11.132], [1.02, 0.856, 1.43], [12.062, 0.544, 6.606], [8.188, 10.773, 5.306], [7.365, 6.705, 10.073], [10.78, 3.214, 3.797], [3.473, 2.64, 11.497], [9.448, 2.69, 6.472], [8.582, 8.253, 4.111], [4.46, 11.828, 6.382], [3.003, 0.446, 4.14], [5.102, 4.679, 8.197], [2.52, 4.766, 11.349], [7.222, 4.329, 10.517], [10.059, 3.833, 9.125], [6.62, 7.916, 12.007], [11.224, 5.704, 11.33], [7.061, 0.853, 6.423], [1.154, 11.058, 2.13], [4.212, 6.845, 4.727], [4.396, 4.743, 2.204], [4.309, 8.837, 3.35], [11.091, 10.447, 5.188], [9.588, 6.847, 9.347], [0.634, 8.536, 0.144], [4.286, 7.598, 11.408], [3.39, 6.182, 0.646], [7.959, 1.896, 8.913], [2.625, 2.043, 2.608], [3.626, 8.932, 6.784]]}}, "run_times": ["melt and quenches on learned NEPs in LAMMPS, and an anneal on PET-MAD-S 1.6, 6 runs (113 to 114 atoms): 2,603 to 6,301 s each on 4 vCPUs (AMD EPYC, Intel Xeon).", "r²SCAN+rVV10 relaxation in VASP, 6 runs (113 to 114 atoms): 687 to 2,505 s each on 16 vCPUs (AMD EPYC).", "r²SCAN response to a field in VASP, 4 runs (113 to 114 atoms): 2,425 to 3,108 s each on 16 vCPUs (AMD EPYC).", "r²SCAN+rVV10 force constants in VASP, 3 runs (113 to 114 atoms): 1,004 to 1,307 s each on 16 vCPUs (AMD EPYC).", "r²SCAN+rVV10 elastic constants in VASP, 6 runs (113 to 114 atoms): 1,126 to 2,135 s each on 16 vCPUs (AMD EPYC, Intel Xeon).", "HSE06 levels in VASP, 4 runs (113 to 114 atoms): 142 to 451 s each on 16 vCPUs (AMD EPYC).", "r²SCAN optical spectrum in VASP, 4 runs (113 to 114 atoms): 458 to 951 s each on 16 vCPUs (AMD EPYC, Intel Xeon).", "r²SCAN+rVV10 force constants in VASP, with no result: 951 s on 16 vCPUs (AMD EPYC)."]}